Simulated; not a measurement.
{"formula": "GaP3O9", "space_group": "Cc", "property": "relaxed structure and formation energy", "method": {"name": "r²SCAN", "program": "dft", "known_error": "On oxides and halides in our tests, it missed measured formation enthalpies by 0.07 eV per atom and volumes by 1% on average. Its competing phases and elements may have used any of our builds. Put on one zero, their energies agreed within 0.13 meV per atom in nine of ten, but about one magnetic run in fifty ended in another state."}, "notes": ["A learned potential took the relaxation's first steps, and DFT finished it. No distortion of lower symmetry was looked for, except any that an order of spins or orbitals brings, so the crystal may be unstable against one.", "The hull is built from a list of measured and predicted phases of these elements, in the same method. Most of those were relaxed by a learned potential and then loosely by DFT, which in a few left the potential's cell as it was.", "A label such as Ga1 counts that element's sites, in the structure's order.", "The formation energy is relative to α-Ga, black P (measured enthalpies usually start from red P or else from white P, which lies higher) and O₂ molecules.", "The relaxed crystal is itself among the listed phases, one from the Materials Project.", "The gap in r²SCAN is typically 20 to 30% too narrow, by our tests."], "structure": {"cell": {"a": 13.024, "b": 18.955, "c": 9.331, "beta": 126.84}, "sites": [["Ga", "4a", 0, 0.0791, 0], ["Ga", "4a", 0.0023, 0.411, 0.0039], ["Ga", "4a", 0.4806, 0.2561, 0.9679], ["P", "4a", 0.1256, 0.1951, 0.3029], ["P", "4a", 0.1276, 0.1362, 0.8103], ["P", "4a", 0.1428, 0.4729, 0.8371], ["P", "4a", 0.2249, 0.3532, 0.711], ["P", "4a", 0.2507, 0.3156, 0.2543], ["P", "4a", 0.2661, 0.0181, 0.7755], ["P", "4a", 0.3501, 0.1379, 0.6574], ["P", "4a", 0.3536, 0.1987, 0.1548], ["P", "4a", 0.3668, 0.469, 0.681], ["O", "4a", 0.0128, 0.2113, 0.3006], ["O", "4a", 0.0252, 0.1098, 0.8225], ["O", "4a", 0.0448, 0.4652, 0.8701], ["O", "4a", 0.0864, 0.169, 0.6386], ["O", "4a", 0.0961, 0.1626, 0.1364], ["O", "4a", 0.1256, 0.4684, 0.2191], ["O", "4a", 0.1291, 0.3057, 0.5634], ["O", "4a", 0.132, 0.3392, 0.0786], ["O", "4a", 0.1503, 0.4003, 0.761], ["O", "4a", 0.1537, 0.0187, 0.1186], ["O", "4a", 0.215, 0.2621, 0.3508], ["O", "4a", 0.2171, 0.1441, 0.4654], ["O", "4a", 0.2169, 0.1904, 0.9673], ["O", "4a", 0.2259, 0.0745, 0.8594], ["O", "4a", 0.2677, 0.4062, 0.6226], ["O", "4a", 0.2816, 0.476, 0.0242], ["O", "4a", 0.3347, 0.0615, 0.7096], ["O", "4a", 0.335, 0.2719, 0.2167], ["O", "4a", 0.3377, 0.3693, 0.3889], ["O", "4a", 0.3388, 0.3224, 0.8791], ["O", "4a", 0.3575, 0.1898, 0.783], ["O", "4a", 0.367, 0.0236, 0.4343], ["O", "4a", 0.3756, 0.1423, 0.2811], ["O", "4a", 0.4012, 0.4984, 0.8528], ["O", "4a", 0.4555, 0.21, 0.1304], ["O", "4a", 0.4575, 0.139, 0.6421], ["O", "4a", 0.4772, 0.4476, 0.6814]], "relaxed_in": "r²SCAN", "before_relaxation": {"source": "a calculated one from the Materials Project", "space_group": "Cc", "cell": {"a": 13.005, "b": 18.946, "c": 9.312, "beta": 126.84}, "sites": [["Ga", "4a", 0, 0.0792, 0], ["Ga", "4a", 0.0022, 0.4111, 0.004], ["Ga", "4a", 0.4811, 0.2561, 0.969], ["P", "4a", 0.1257, 0.1953, 0.3032], ["P", "4a", 0.1276, 0.1361, 0.8103], ["P", "4a", 0.1425, 0.4728, 0.8366], ["P", "4a", 0.2253, 0.3531, 0.7119], ["P", "4a", 0.2504, 0.3157, 0.2541], ["P", "4a", 0.2655, 0.018, 0.7751], ["P", "4a", 0.3503, 0.1379, 0.6584], ["P", "4a", 0.3537, 0.1987, 0.1558], ["P", "4a", 0.3667, 0.4688, 0.6813], ["O", "4a", 0.013, 0.2113, 0.301], ["O", "4a", 0.0247, 0.1103, 0.8219], ["O", "4a", 0.0437, 0.465, 0.8676], ["O", "4a", 0.0871, 0.169, 0.6392], ["O", "4a", 0.0964, 0.1628, 0.1369], ["O", "4a", 0.1257, 0.4689, 0.218], ["O", "4a", 0.1295, 0.3058, 0.5644], ["O", "4a", 0.1322, 0.3395, 0.0786], ["O", "4a", 0.1517, 0.4004, 0.7622], ["O", "4a", 0.154, 0.0191, 0.1185], ["O", "4a", 0.2139, 0.2624, 0.3495], ["O", "4a", 0.2183, 0.145, 0.4662], ["O", "4a", 0.218, 0.1895, 0.968], ["O", "4a", 0.224, 0.0738, 0.8577], ["O", "4a", 0.269, 0.4056, 0.6244], ["O", "4a", 0.2803, 0.4767, 0.0242], ["O", "4a", 0.3329, 0.0619, 0.7087], ["O", "4a", 0.3336, 0.2716, 0.2158], ["O", "4a", 0.3376, 0.3691, 0.3887], ["O", "4a", 0.3386, 0.322, 0.88], ["O", "4a", 0.3581, 0.1894, 0.7846], ["O", "4a", 0.3665, 0.0234, 0.434], ["O", "4a", 0.3754, 0.1427, 0.2825], ["O", "4a", 0.4009, 0.4983, 0.8528], ["O", "4a", 0.456, 0.21, 0.1326], ["O", "4a", 0.4582, 0.1384, 0.6444], ["O", "4a", 0.477, 0.4478, 0.6816]]}}, "values": {"formation_energy_eV_per_atom": -2.287, "energy_above_hull_meV_per_atom": 0, "cohesive_energy_eV_per_atom": 5.25, "band_gap_eV": 6.05, "gap_is_direct": true, "least_direct_gap_eV": 6.05, "density_g_per_cm3": 3.31, "volume_Å3_per_atom": 11.82, "magnetic_order": "none", "dimensions_of_bonding": 3, "is_polar": true, "nearest_neighbours_Å": {"P–O": 1.48, "Ga–O": 1.92}, "neighbours": {"Ga1, Ga2 and Ga3": "6 O at 1.92 to 1.99 Å [GaO₆ octahedron, angles 84 to 95°]", "P1, P2, P3, P4, P5, P6, P7, P8 and P9": "4 O at 1.48 to 1.60 Å", "O1, O2, O3, O4, O5, O6, O7, O8, O10, O19, O20, O21, O22, O23, O24, O25, O26 and O27": "1 P at 1.48 to 1.50 Å and 1 Ga at 1.92 to 1.99 Å (P–O–Ga 133 to 154°)", "O9, O11, O12, O13, O14, O15, O16, O17 and O18": "2 P at 1.57 to 1.60 Å (138 to 147° apart)"}, "lowest_mixture_of_other_formulas": [{"formula": "P2O5", "space_group": "Pnma", "share_of_atoms": 0.538, "formation_energy_eV_per_atom": -2.118, "structure_is_from": "the Materials Project"}, {"formula": "GaPO4", "space_group": "P3_121", "share_of_atoms": 0.462, "formation_energy_eV_per_atom": -2.312, "structure_is_from": "the Materials Project"}], "energy_above_that_mixture_meV_per_atom": -79}, "notes_on_the_results": {"notes": ["Through its 6 O, each Ga shares corners with 6 P. Through its 4 O, each P shares corners with 2 Ga and 2 P (P–O–P 138 to 147°).", "Another structure of this formula, in space group Cc too but with its atoms arranged differently, lies 8 meV per atom above the crystal.", "No moments survive from a start with parallel spins.", "The band gap is direct, at Γ."]}, "run_times": {"relaxation_and_ground_state": ["The learned potential PET-MAD, first guess at the structure, which DFT may not use (78 atoms): 38 s on 4 vCPUs (AMD EPYC).", "r²SCAN single point (78 atoms, 12 k-points, spin-polarised): 29 s on 16 vCPUs (Intel Xeon).", "r²SCAN single point (78 atoms, 45 k-points): 4.4 min on 4 vCPUs (Intel Xeon Platinum 8488C).", "r²SCAN relaxation (78 atoms, 12 k-points, 5 steps): 4 s on one H100 GPU.", "r²SCAN single point with band energies (78 atoms, 12 k-points, bands at 48 k-points): 2.2 min on 16 vCPUs (Intel Xeon).", "r²SCAN single point with band energies (78 atoms, 12 k-points, bands at 5 k-points): 1.8 min on 4 vCPUs (Intel Xeon 6975P-C).", "Together these used 71 vCPU-minutes and 4 s of an H100."]}}